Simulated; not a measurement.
{"formula": "C10H12CdO8", "space_group": "C2/c", "property": "band gap", "method": {"name": "HSE06, without phonons or spin–orbit coupling, but for the values that name the coupling", "program": "dft", "known_error": "In our tests on crystals other than halides to which it gave 4 to 6 eV, HSE06 missed 14 measured band gaps by 0.4 eV on average, nearly always too narrow, and 28 edges of absorption by as much, either way."}, "notes": ["Coordinates of k are in the reciprocal axes of the conventional cell."], "structure": {"cell": {"a": 11.774, "b": 5.361, "c": 17.832, "beta": 95.59}, "sites": [["Cd", "4e", 0, 0.1881, 0.25], ["H", "8f", 0.04, 0.2074, 0.4875], ["H", "8f", 0.0537, 0.2239, 0.6671], ["H", "8f", 0.1308, 0.5233, 0.5724], ["H", "8f", 0.1769, 0.1098, 0.6958], ["H", "8f", 0.2328, 0.1322, 0.0886], ["H", "8f", 0.2528, 0.1829, 0.8287], ["C", "8f", 0.1312, 0.4751, 0.8322], ["C", "8f", 0.132, 0.227, 0.493], ["C", "8f", 0.1841, 0.4067, 0.5408], ["C", "8f", 0.1971, 0.0696, 0.4521], ["C", "8f", 0.2052, 0.2749, 0.8708], ["O", "8f", 0.0257, 0.4857, 0.8382], ["O", "8f", 0.095, 0.0713, 0.684], ["O", "8f", 0.1379, 0.1021, 0.9067], ["O", "8f", 0.1803, 0.3675, 0.2932]], "relaxed_in": "r²SCAN+rVV10", "starting_structure": "a measured one from the Crystallography Open Database"}, "values": {"band_gap_eV": 4.56, "gap_type": "direct", "valence_top_at": "zone-boundary point k = (0.5, 0.5, −0.5)", "conduction_bottom_at": "zone-boundary point k = (0.5, 0.5, −0.5)", "least_direct_gap_eV": 4.56, "band_gap_with_spin_orbit_eV": 4.56}, "ground_state": {"method": "r²SCAN+rVV10", "program": "dft", "energy_above_hull_meV_per_atom": 174, "band_gap_eV": 3.68, "magnetic_order": "none"}, "notes_on_the_results": {"notes": ["Spin–orbit coupling doesn't change the gap in r²SCAN on this structure, and so is taken not to change HSE06's."]}, "run_times": {"this_property": ["HSE06 single point with band energies (62 atoms, 12 k-points, bands at 3 k-points): 33 s on 16 vCPUs (AMD EPYC).", "r²SCAN single point, 2 runs (62 atoms): 8 s (15 k-points) and 19 s (96 k-points) on 16 vCPUs (AMD EPYC).", "r²SCAN single point with band energies, 2 runs (62 atoms, 15 k-points): 14 s (bands at 32 k-points) and 23 s (bands at 64 k-points) on 16 vCPUs (AMD EPYC).", "r²SCAN+SOC single point with band energies (62 atoms, 15 k-points, with a search for the band edges over many further k-points): 24 s on 16 vCPUs (AMD EPYC).", "Together these used 32 vCPU-minutes.", "Of these, the runs added for a study of the band edges with spin–orbit coupling (methods run: r²SCAN, r²SCAN+SOC) used 23 vCPU-minutes.", "A calculation may also rest on runs that weren't added for it."]}}